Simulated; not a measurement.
{"formula": "Al0.933Ru0.067P", "space_group": "F-43m", "property": "random alloy", "of": {"alloy": "Al1-xRuxP", "x": 0.067}, "method": {"name": "r²SCAN on a special quasirandom cell of 60 atoms, at 0 K and without the entropy of mixing; the gap is HSE06's without spin–orbit coupling, from that cell's highest filled level to its lowest empty one", "program": "The DFT code, and icet 4.0 for the arrangement", "known_error": "In our tests on 13 compounds of Ru, Rh or Os without moments, to which it gave under 2.3 eV, HSE06's gap was always wider than the measured one, by 0.35 eV on average."}, "notes": ["The gap is that of one small arrangement, whose outermost levels may lie on a few atoms, so it can differ in a larger cell.", "In our tests two codes' mixing energies differed by up to 1.3 meV per atom, which here would be 0.04 eV in the interaction parameter.", "The cell holds only 2 Ru atoms, so it is a rough stand-in for a random alloy.", "The distances are means over each shared site's 4 nearest atoms.", "The formation energy is relative to fcc Al, hcp Ru and black P (measured enthalpies usually start from red P or else from white P, which lies higher)."], "caution": "Some of these results are doubtful; see the notes after them.", "structure": {"cell": {"a": 5.465}, "sites": [[{"Al": 0.933, "Ru": 0.067}, "4a", 0, 0, 0], ["P", "4c", 0.25, 0.25, 0.25]], "relaxed_in": "r²SCAN", "starting_structure": "one between the relaxed AlP and RuP, both begun in the structure of AlP, which is a measured one from the Crystallography Open Database"}, "values": {"band_gap_eV": 0.98, "mixing_energy_meV_per_atom": 52.8, "interaction_parameter_eV_per_shared_site": 1.698, "formation_energy_eV_per_atom": -0.668, "net_spin_moment_μB_per_atom": 0.0, "density_g_per_cm3": 2.56, "volume_Å3_per_atom": 20.4, "volume_above_vegards_law_percent": 0.3, "mean_nearest_neighbour_distances_Å": {"Al–P": 2.37, "Ru–P": 2.28}}, "ground_state": {"method": "r²SCAN", "program": "dft", "energy_above_hull_meV_per_atom": 74}, "notes_on_the_results": {"notes": ["Among measured and predicted phases the hull is of AlP (F-43m), RuP2 (Pnnm) and Ru2Al3 (I4/mmm), and lies 21 meV per atom below the end members in this structure, from which the mixing energy is taken.", "Neither end member was found to have moments, and the cell was started with parallel spins on Ru. Another cell, which was started without spin, gave a mixing energy of 52.8 meV per atom, at x = 0.0667. No other start was tried, so a lower state may exist.", "The cell ended with next to no moment.", "The structure is the supercell's average, in AlP's symmetry, and the atoms lie up to 0.23 Å from its sites. A learned potential took the relaxation's first steps, and DFT finished it."]}, "run_times": {"this_property": ["The learned potential PET-MAD, first guess at the structure, which DFT may not use, 2 runs (2 atoms): 13 to 14 s each on 4 vCPUs (AMD EPYC).", "r²SCAN single point, 2 runs (2 atoms): 3 s (6×6×6 k-mesh, spin-polarised) and 4 s (1,024 k-points) on 4 vCPUs (Intel Xeon).", "r²SCAN relaxation (2 atoms, 6×6×6 k-mesh, 4 steps): 3 s on 4 vCPUs (Intel Xeon).", "r²SCAN single point with band energies, 4 runs (2 atoms, 6×6×6 k-mesh): from 3 s (bands at 27 k-points) to 4 s (bands at 68 k-points) on 4 vCPUs (Intel Xeon), summing to 13 s.", "r²SCAN single point, 5 runs (2 atoms): from 5 s (7×7×7 k-mesh, spin-polarised) to 7 s (12×12×12 k-mesh, spin-polarised, light settings) on 4 vCPUs (AMD EPYC), summing to 27 s.", "r²SCAN single point, 2 runs (60 atoms, 210 k-points): 2.9 to 3.5 min each on 16 vCPUs (AMD EPYC).", "r²SCAN relaxation, 5 runs (2 atoms): from 5 s (1,024 k-points, 2 steps) to 11 s (18×18×18 k-mesh, 4 steps) on 4 vCPUs (AMD EPYC), summing to 45 s.", "r²SCAN relaxation, 3 runs (60 atoms, 36 k-points, 6 steps): from 96 s to 3.2 min (spin-polarised) on 16 vCPUs (AMD EPYC), summing to 7.5 min.", "r²SCAN single point with band energies (2 atoms, 11×11×11 k-mesh, bands at 199 k-points): 7 s on 4 vCPUs (AMD EPYC).", "r²SCAN single point with band energies, 3 runs (60 atoms, 3×3×3 k-mesh): from 40 s (bands at 15 k-points) to 1.9 min (bands at 94 k-points) on 16 vCPUs (AMD EPYC), summing to 4.2 min.", "The learned potential PET-OMat, relaxations of the shaken end members, with the choice of their supercell (60 atoms): 31 s on 4 vCPUs (AMD EPYC).", "icet and the learned potential PET-OMat, search for a special quasirandom structure, and its relaxation to start DFT from (60 atoms): 42 s on 4 vCPUs (AMD EPYC).", "HSE06 single point with band energies (60 atoms, 8 k-points, bands at 4 k-points): 84 s on 32 vCPUs (AMD EPYC).", "Together these used 5.8 vCPU-hours.", "Its runs, timed or not, include those on its pure end members."]}}